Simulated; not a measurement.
{"formula": "CaHAsO4·2H2O", "space_group": "Cc", "property": "second-order optical susceptibility", "method": {"name": "r²SCAN perturbation theory to third order, for the electrons at low frequency with the ions held, on the structure from r²SCAN+rVV10", "program": "The DFT code, with our own scripts for the figures over directions", "known_error": "In our tests on 17 crystals with gaps over 1.5 eV in r²SCAN, a main entry was typically 15% from the one measured with infrared light and at worst 3 times it, in NaNO₂, and small entries were far rougher."}, "notes": ["The response has local fields but no excitons, and keeps r²SCAN's own gap, which is about 5.1 eV on its k-mesh, though a mesh can miss the band edges.", "d is half of χ⁽²⁾, in Voigt's notation with x along a, y along b and z normal to both. Symmetry, and Kleinman's at low frequency, gives the entries that aren't listed, and all change sign in the inverted crystal.", "A powder's d is Kurtz and Perry's root mean square over orientations, which ignores phase matching. The largest d is a size, without its sign.", "Miller's ratio is the powder's d over the cube of the mean linear susceptibility.", "The groups that contain hydrogen are held in one orientation here. In a real crystal such groups often turn or are disordered, which can average their share of the effect away.", "A direction in square brackets is a lattice vector's.", "The remaining notes are on the crystal's structure and ground state.", "The gap in r²SCAN+rVV10 is typically 20 to 30% too narrow, by our tests."], "caution": "The crystal's structure or ground state is in some doubt; see the notes after the results.", "values": {"powder_d_pm_per_V": 0.5, "largest_d_with_pump_and_harmonic_polarised_alike_pm_per_V": 0.76, "light_polarised_for_that_d": "along [102]", "d_pm_per_V": {"d33": 0.76, "d31": -0.53, "d32": 0.38, "d11": 0.12, "d12": -0.11, "d13": 0.06}, "refractive_indices_for_light_polarised": {"at θ = 6° from z and φ = 0° from x": 1.605, "at θ = 84° from z and φ = 180° from x": 1.62, "along b": 1.621}, "miller_ratio_pm_per_V": 0.121}, "measured": ["Measured: refractive index 1.589 (pharmacolite, at 589 nm, single listed value).", "Measured: refractive index 1.589 (pharmacolite, monoclinic, at 589 nm)."], "structure": {"cell": {"a": 6.506, "b": 15.32, "c": 5.922, "beta": 121.09}, "sites": [["Ca", "4a", 0, 0.1714, 0], ["H", "4a", 0.0929, 0.4337, 0.1073], ["H", "4a", 0.2487, 0.0095, 0.3468], ["H", "4a", 0.2353, 0.085, 0.5176], ["H", "4a", 0.2625, 0.4899, 0.7695], ["H", "4a", 0.2982, 0.3344, 0.9051], ["As", "4a", 0.4806, 0.1753, 0.9844], ["O", "4a", 0.0878, 0.2792, 0.3113], ["O", "4a", 0.2363, 0.374, 0.7485], ["O", "4a", 0.2505, 0.0737, 0.3628], ["O", "4a", 0.2514, 0.4466, 0.2585], ["O", "4a", 0.2633, 0.1012, 0.8289], ["O", "4a", 0.374, 0.2494, 0.109]], "relaxed_in": "r²SCAN+rVV10", "starting_structure": "a measured one from the Crystallography Open Database"}, "ground_state": {"method": "r²SCAN+rVV10", "program": "dft", "energy_above_hull_meV_per_atom": 1, "magnetic_order": "none"}, "notes_on_the_results": {"notes": ["The remaining notes are on the crystal's structure and ground state.", "Learned potentials relaxed some other structures of this formula and put them higher, and DFT didn't calculate them, so one may still be lower."]}, "run_times": {"this_property": ["r²SCAN DFPT Raman tensors and χ⁽²⁾ with their ground state (26 atoms, 3×3×3 k-mesh, 4×4×4 k-mesh for the density and further k-points of its own for the field's response): 54 s on 16 vCPUs (AMD EPYC)."]}}